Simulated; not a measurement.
{"formula": "Ba2TaO3N", "space_group": "Cmcm", "property": "band gap", "method": {"name": "HSE06, without phonons or spin–orbit coupling, but for the values that name the coupling", "program": "dft", "known_error": "In our tests on 150 semiconductors to which it gave 1 to 4 eV, HSE06 missed the measured gap by 0.3 eV on average, and was up to about 1 eV too narrow in ionic ones."}, "notes": ["The change that spin–orbit coupling makes to the gap is from HSE06 made self-consistent with it."], "values": {"band_gap_eV": 1.98, "gap_type": "direct", "valence_top_at": "Γ", "conduction_bottom_at": "Γ", "least_direct_gap_eV": 1.98, "band_gap_with_spin_orbit_eV": 1.96, "least_direct_gap_with_spin_orbit_eV": 1.96}, "structure": {"cell": {"a": 13.396, "b": 5.854, "c": 5.817}, "sites": [["Ba", "8g", 0.1454, 0.2383, 0.25], ["Ta", "4c", 0, 0.7306, 0.25], ["O", "4a", 0, 0, 0], ["O", "8g", 0.1504, 0.7615, 0.25], ["N", "4b", 0, 0.5, 0]], "relaxed_in": "r²SCAN", "starting_structure": "a calculated one from the Open Quantum Materials Database"}, "ground_state": {"method": "r²SCAN", "program": "dft", "energy_above_hull_meV_per_atom": 0, "band_gap_eV": 1.39, "band_gap_with_spin_orbit_eV": 1.37, "magnetic_order": "none"}, "run_times": {"this_property": ["HSE06 single point with band energies (14 atoms, 90 k-points, bands at 2 k-points): 25 s on 16 vCPUs (AMD EPYC).", "HSE06 single point (14 atoms, 3×3×3 k-mesh): 10 s on 16 vCPUs (AMD EPYC).", "HSE06+SOC single point (14 atoms, 3×3×3 k-mesh): 51 s on 16 vCPUs (AMD EPYC).", "Together these used 23 vCPU-minutes."]}}